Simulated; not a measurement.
{"material": "amorphous Hf₄₆Al₄₄La₅Si₅ oxide", "nominal_atomic_percent": {"Al": 15.97, "Hf": 16.7, "La": 1.81, "O": 63.7, "Si": 1.81}, "how_its_cells_were_made": "The learned potential PET-MAD-S 1.6 cooled 6 melts of about 101 atoms (starting temperature 4100 to 4400 K) at 90 to 97 K/ps, with its pressure corrected to DFT's, to 45% of their starting temperature, and then to 300 K in a few ps. VASP, in r²SCAN+rVV10 without spin, then relaxed each glass's atoms and volume at 0 K. Springs kept the hot anions from pairing. So fast a quench leaves more disorder than a real glass has, and the composition may really crystallise or unmix.", "cells": 6, "density": {"method": "The volume that VASP's r²SCAN+rVV10 gave after the learned potential's quench.", "known_error": "It was 4% from the measured density (root mean square) in 45 oxide glasses and dense films.", "g_per_cm3": 6.62}, "thermal_conductivity": {"method": "Calculated by the harmonic theory of Allen and Feldman, in r²SCAN+rVV10 without spin, by our plane-wave PAW DFT code. That relaxed each cell's atoms again at its volume, to 0.003 eV/Å, and found its force constants by perturbation theory, at 500 eV and Γ. They were interpolated to 4×4×4 wavevectors, with the long-ranged forces of the Born charges. A mode's diffusivity sums its couplings to the others by the heat flux, and we gave that sum's delta function a Gaussian's standard deviation of 1.3 meV, which is four spacings of the lower half of the modes. The modes have Bose–Einstein statistics, and the structure is frozen at every temperature. Anharmonicity, the long free paths of sound waves, any electrons' heat and a film's interfaces are left out.", "known_error": "It usually reads low, and it failed its check on films. For about 55 bulk oxide glasses at room temperature, it gave a median 0.8 of the measured value, and 0.65 to 1.1 for eight in ten. About a quarter of those were measured as diffusivities, which we multiplied by our own heat capacities. For 19 oxide and nitride films the median was 0.8 too, but that range was 0.5 to 1.6, and it predicted the changes between one laboratory's films no better than assuming none. In–Zn and In–Ga–Zn oxides read 0.45 to 0.75, and no oxide of Hf or Zr could be checked. Other temperatures are nearly unchecked, and the cold values can be much lower still, as Si₃N₄'s was at 100 K.", "numerical_tests": "In tests on three to fourteen oxide cells each, other k-points, a higher cutoff or HSE06 moved the value at 300 K by under 2%. Twice the atoms moved Al₂O₃'s by 2%, and SiO₂'s by −1 ± 8%. VASP's force constants, with our own sum, agreed within 3% in two cells.", "cautions": ["Some of these results are doubtful; see the notes after them."], "at_300_k_w_per_m_k": 0.828, "its_standard_error_over_the_cells": 0.009, "by_cell_at_300_k_w_per_m_k": {"1": 0.849, "2": 0.846, "3": 0.816, "4": 0.847, "5": 0.803, "6": 0.808}, "thermal_diffusivity_at_300_k_mm2_per_s": 0.337, "by_temperature_w_per_m_k": {"100 K": 0.358, "150 K": 0.523, "200 K": 0.654, "250 K": 0.754, "300 K": 0.828, "400 K": 0.924, "500 K": 0.979, "600 K": 1.01}, "notes_on_the_results": {"cautions": ["In cell 6, some interpolated modes away from Γ are imaginary, and are left out."]}}, "minimum_thermal_conductivity": {"method": "Cahill and Pohl's formula, for comparison, with the speeds of sound from Voigt's averages of VASP's r²SCAN+rVV10 elastic constants. For those a learned potential proposed how the ions follow a strain.", "known_error": "For about 75 oxides and nitrides, the value at 300 K was a median 1.0 times the measured one, and 0.7 to 1.6 for eight in ten. Such cells' Young's moduli average about a fifth under the measured ones, so the speeds are probably a tenth low.", "longitudinal_and_transverse_speeds_km_per_s": [5.4, 2.92], "at_300_k_w_per_m_k": 1.1, "at_high_temperature_w_per_m_k": 1.2}, "thermodynamics": {"method": "Our harmonic sums over the same r²SCAN+rVV10 modes of our DFT code, at constant volume.", "known_error": "They weren't checked against measurements. They leave out anharmonicity, expansion, the glass transition and the configurational entropy.", "heat_capacity_j_per_g_k": {"100 K": 0.138, "150 K": 0.215, "200 K": 0.281, "250 K": 0.332, "300 K": 0.372, "400 K": 0.424, "500 K": 0.456, "600 K": 0.475}, "vibrational_entropy_at_300_k_j_per_k_and_mole_of_atoms": 17.3, "zero_point_energy_mev_per_atom": 78.3}, "vibrations": {"method": "Our sums over the same harmonic r²SCAN+rVV10 modes and Allen–Feldman diffusivities of our DFT code, with the cells pooled. A participation ratio is 1 where all atoms share a mode's energy equally.", "known_error": "They weren't checked against measurements. In four cells of various glasses, VASP's wavenumbers agreed within about 5 cm⁻¹ (root mean square). So small a cell describes the lowest band poorly, and overstates a localised mode's participation ratio.", "columns": ["per cent of the modes", "their mean diffusivity in mm²/s", "per cent of the conductivity at 300 K", "their mean participation ratio at Γ", "per cent of the infrared intensity at Γ, by the Born charges of every cell"], "by_wavenumber_per_cm": {"0 to 100": [7.4, 0.55, 17.0, 0.17, 0.8], "100 to 200": [15.0, 0.351, 21.3, 0.27, 4.1], "200 to 300": [14.2, 0.317, 16.8, 0.4, 11.3], "300 to 400": [13.6, 0.322, 14.7, 0.41, 13.7], "400 to 500": [13.4, 0.313, 12.1, 0.37, 19.0], "500 to 600": [12.0, 0.294, 8.7, 0.35, 17.7], "600 to 700": [8.9, 0.278, 4.9, 0.29, 13.5], "700 to 800": [7.9, 0.245, 3.1, 0.23, 9.4], "800 to 900": [5.3, 0.192, 1.3, 0.14, 6.2], "900 to 1000": [1.8, 0.105, 0.2, 0.05, 2.8], "1000 to 1100": [0.6, 0.057, 0.0, 0.03, 1.6]}}, "dielectric_response": {"method": "Perturbation theory in r²SCAN+rVV10 by our DFT code, on a shifted 2×2×2 mesh, with the ions' part from the harmonic modes at Γ. One soft mode can dominate that part in a cell, so these are medians over every cell.", "known_error": "These weren't themselves checked against measurements. In 356 oxide cells both constants were a median 2% above those of a method in VASP, whose static constant erred by about 25% against measured oxides. That one was 1.6 to 1.8 times too high for five of nine films with much La or Zr, and only 0.4 to 0.6 of the four highest measured constants, those of Nb₂O₅, SrTa₂O₆, LaLuO₃ and a bismuth borate.", "electronic_dielectric_constant": 3.62, "static_dielectric_constant": 14.7, "mean_born_charges_e": {"Al": 2.93, "Hf": 4.74, "La": 4.21, "O": -2.19, "Si": 3.46}}, "run_times": ["r²SCAN+rVV10 relaxation, perturbation theory with a field and Allen–Feldman sums in our DFT code, 6 runs (99 to 102 atoms): 530 to 682 s each on 16 vCPUs (AMD EPYC)."]}